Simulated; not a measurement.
{"formula": "Zn2GaCr3Se8", "space_group": "R-3m", "property": "refractive index and optical absorption", "method": {"name": "r²SCAN by independent particles, moved to HSE06's gap, without excitons, local fields, phonons or spin–orbit coupling", "program": "dft", "known_error": "We have no test on magnets, and in our tests on 54 other crystals with direct gaps over 1.2 eV, it missed the refractive index measured below the gap by 3% on average."}, "notes": ["In a magnet one shift for all transitions is crude, and those within an ion's own shell, which colour many such crystals, are missing.", "HSE06 can open a false gap in a magnetic chalcogenide, pnictide or intermetallic compound of V, Cr, Fe, Co or Ni that is really a metal, or make a real gap far too wide: in one of our tests three times the measured one.", "The onsets share the error of HSE06's gap. In our tests on 44 magnetic insulators of 3d metals, HSE06 missed the measured gap, mostly an edge of absorption, by 0.7 eV on average, and was usually too wide.", "The remaining notes are on the crystal's structure and ground state.", "r²SCAN can choose the wrong magnetic order, or give one to a crystal that really has none."], "caution": "Some of these results are doubtful; see the notes after them.", "structure": {"cell": {"a": 7.477, "c": 18.322}, "sites": [["Zn", "6c", 0, 0, 0.376], ["Ga", "3a", 0, 0, 0], ["Cr", "9d", 0.5, 0, 0.5], ["Se", "6c", 0, 0, 0.2411], ["Se", "18h", 0.1551, 0.8449, 0.0879]], "relaxed_in": "r²SCAN", "starting_structure": "a calculated one from the Materials Project"}, "values": {"refractive_index_at_long_wavelengths": 3.06, "electronic_permittivity": 9.35, "refractive_index_at_589_nm": 3.93, "refractive_index_at_589_nm_by_polarisation": {"across c": 3.89, "along c": 4.01}, "birefringence_at_long_wavelengths": 0.017, "birefringence_at_589_nm": 0.126, "abbe_number": null, "onset_of_direct_absorption_at_1_per_μm_eV": 1.42, "onset_above_band_gap_eV": 0.19, "onset_of_direct_absorption_at_10_per_μm_eV": 2.17, "direct_absorption_at_589_nm_per_μm": 5.5, "efficiency_of_an_ideal_solar_cell_0.5_μm_thick_by_direct_absorption_percent": 25.4}, "ground_state": {"method": "r²SCAN", "program": "dft", "energy_above_hull_meV_per_atom": 34, "magnetic_order": "antiferromagnetic"}, "notes_on_the_results": {"notes": ["Every transition is moved up by 0.37 eV, which makes the least direct gap 1.23 eV, as in HSE06. That is also its band gap.", "The transition across r²SCAN's least direct gap is allowed: its Kane energy 2|p|²/m is 1.33 eV, as a mean over polarisations (2.0 across c and 0.00 along c). That is summed over the 2 transitions within about 0.03 eV of the lowest.", "Some polarisation reaches 1 per μm at 1.32 eV, and at 1.55 eV all of them do, a spread of 0.23 eV. By axis, it is first reached at 1.32 eV across c and 1.55 eV along c.", "Up to 8 eV, the mean ε₂, smoothed, has a peak of 10 at 4.4 eV.", "Light of 589 nm lies above the direct gap, so the index there is the real part of a complex one, which we haven't tested and which can change fast with the wavelength. The mean index rises by 0.2302 from 656 to 486 nm, for an Abbe number of 12.8, which doesn't count, since the crystal absorbs at or near those wavelengths.", "Sunlight (AM1.5G) offers 38.3 mA/cm² above the band gap of 1.23 eV, of which a film 500 nm thick on a mirror, with no reflection at its front, absorbs 29.5. With only the radiative loss of a perfect absorber with that gap, a film's efficiency would be 25.4%.", "The remaining notes are on the crystal's structure and ground state.", "Without a U, the gap in r²SCAN of a compound with moments on an open d shell can be several times too narrow."]}, "run_times": {"this_property": ["HSE06 single point with band energies (28 atoms, 16 k-points, bands at 3 k-points, spin-polarised): 74 s on 32 vCPUs (AMD EPYC).", "PBEsol+U single point, 6 runs (28 atoms, 4 k-points, spin-polarised): 11 to 22 s each on 4 vCPUs (AMD EPYC), summing to 1.7 min.", "PBEsol+U search for the lowest filling of the orbitals (28 atoms, 4 k-points, spin-polarised, light settings): 13 s on 4 vCPUs (AMD EPYC).", "HSE06 single point with band energies (28 atoms, 16 k-points, bands at 3 k-points, spin-polarised): 6.9 min on 32 vCPUs (AMD EPYC).", "r²SCAN single point with independent-particle optics, 2 runs (28 atoms, 64 k-points, spin-polarised): 51 s (1 k-point for the optics, 70 empty bands) and 43 min (142 empty bands) on 16 vCPUs (AMD EPYC).", "Together these used 16 vCPU-hours."]}}